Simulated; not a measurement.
{"formula": "Y2Co5GaB2", "space_group": "P4/mbm", "property": "a calculation that gave no result", "of": {"calculation": "magnetocrystalline anisotropy", "settings": {"functional": "r2SCAN", "self-consistent": false}}, "method": {"name": "magnetocrystalline anisotropy, for the crystal as relaxed in r²SCAN", "program": "dft"}, "notes": ["The remaining notes are on the crystal's structure and ground state.", "r²SCAN puts the magnetic metals Cr, Fe and Co too low in energy beside many of their compounds, so one that has been made can seem unstable, most of all where that element is among its competing phases.", "r²SCAN can give a metal moments that are too large, or that the real one lacks, and can choose the wrong order."], "caution": "The crystal's structure or ground state is in some doubt; see the notes after the results.", "structure": {"cell": {"a": 9.024, "c": 3.013}, "sites": [["Y", "4g", 0.1783, 0.6783, 0], ["Co", "2c", 0, 0.5, 0.5], ["Co", "8j", 0.0679, 0.2276, 0.5], ["Ga", "2a", 0, 0, 0], ["B", "4g", 0.3821, 0.8821, 0]], "relaxed_in": "r²SCAN", "starting_structure": "a calculated one from the Alexandria database"}, "ground_state": {"method": "r²SCAN", "program": "dft", "energy_above_hull_meV_per_atom": 141, "magnetic_order": "ferrimagnetic", "kind_of_order_is_decided_in_this_method": false}, "notes_on_the_results": {"notes": ["The anisotropy is not settled, since the spins' response to spin–orbit coupling comes out unstable. An unstable response may be the method's fault, or the calculated collinear order may be no minimum.", "The remaining notes are on the crystal's structure and ground state.", "The magnetic order is undecided, since the lowest states are too close to rank with confidence."]}, "run_times": {"this_calculation": ["r²SCAN single point with force-theorem magnetic anisotropy, stopped by an error, 3 runs (20 atoms, 144 k-points, spin-polarised): 6.4 to 9.9 min each on 16 vCPUs (Intel Xeon), summing to 23 min."]}}